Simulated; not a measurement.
{"formula": "Sr3Fe2TiO9", "space_group": "P-3m1", "property": "magnetic ordering temperature, exchange couplings and magnons", "method": {"name": "r²SCAN linear response, with a classical Monte Carlo", "program": "The DFT code and UppASD 6.0.2"}, "notes": ["The spins are turned slightly, with all the electrons free to relax, and the energy is mapped on E = −Σ J e·e over pairs of unit vectors, so a positive J favours parallel spins.", "The response leaves out the U with which the crystal was relaxed.", "The Curie–Weiss temperature is much rougher than an ordering temperature, and can have the wrong sign where couplings compete.", "A coupling's neighbours are the number of such pairs that an atom of its first site has, on average.", "An element's sites are numbered as they come in the structure.", "The remaining notes are on the crystal's structure and ground state.", "r²SCAN+U can choose the wrong magnetic order, or give one to a crystal that really has none."], "caution": "Some of these results are doubtful; see the notes after them.", "structure": {"cell": {"a": 5.475, "c": 6.697}, "sites": [["Sr", "1a", 0, 0, 0], ["Sr", "2d", "1/3", "2/3", 0.3313], ["Fe", "2d", "1/3", "2/3", 0.8332], ["Ti", "1b", 0, 0, 0.5], ["O", "3e", 0.5, 0, 0], ["O", "6i", 0.1674, 0.8326, 0.6681]], "relaxed_in": "r²SCAN+U (U = 2.5 eV on Fe and 1.4 eV on Ti)", "starting_structure": "a calculated one from the Alexandria database"}, "values": {"curie_temperature_K": 291, "mean_field_temperature_K": 661, "curie_weiss_temperature_K": 661, "model_keeps_the_order": true, "magnon_bandwidth_meV": 189, "mean_spins_with_what_they_induce_μB": {"Fe": 4.0}, "chief_couplings": [{"pair": "Fe–Fe", "distance_Å": 3.87, "neighbours": 3, "J_meV": 62.1}, {"pair": "Fe–Fe", "distance_Å": 5.47, "neighbours": 9, "J_meV": -3.3}, {"pair": "Fe–Fe", "distance_Å": 7.74, "neighbours": 3, "J_meV": 5.6}]}, "ground_state": {"method": "r²SCAN+U", "program": "dft", "energy_above_hull_meV_per_atom": 14, "magnetic_order": "ferromagnetic"}, "notes_on_the_results": {"notes": ["An oxide or a halide without a gap is often a false metal, whose couplings can be far from the real crystal's.", "In this calculation it is a metal. The moments on O1 (0.11 μB) and O2 (0.12 μB) count as induced, and not as spins. Induced moments are by Hirshfeld's partitioning.", "All of one atom's couplings add up to: Fe +171 meV. The model fades them out between 12 and 24 Å, and each sum is of the faded ones, though the chief couplings are given whole.", "In the model this order is stable against every small turn, so no spiral, canting or other order lies lower.", "The magnons are from linear spin-wave theory without anisotropy, and the stiffness D of ħω = Dq² is 108 meV Å², the geometric mean of three principal values that run from 34 to 190. That is an exchange stiffness A of 2.0 pJ/m. But the long waves depend too much on distant couplings for that to be given as a value. The higher magnons would be broadened by the electrons' spin flips.", "The response is on a k-mesh of 486 points, with a smearing of 0.1 eV.", "A metal's distant couplings converge slowly. In our test on 142 metals of up to 16 atoms, by the force theorem, a k-mesh 1.5 times as fine, with the couplings faded out by 36 Å, changed the mean-field temperature by a median 1%. It changed those stiffnesses and magnon speeds that we would give as values by a median 3%, and one in ten by over 14%, and it reversed the order's stability against small turns in 9 of the metals.", "The remaining notes are on the crystal's structure and ground state.", "The Fe ions lie on a symmetry axis and, by a rough count from the net moment, may have their d level partly filled, and no run started from a Jahn–Teller distortion that alternates from ion to ion. So r²SCAN+U could have missed a gap that needs such a distortion, or an order of the orbitals or charges.", "The crystal comes out as a metal with its U, which suits insulators: a U favours moments, and an order of charges or orbitals that would open a gap can be missed."]}, "run_times": {"this_property": ["r²SCAN single point (15 atoms, 100 k-points, spin-polarised, light settings): 16 s on 4 vCPUs (AMD EPYC).", "r²SCAN single point with exchange couplings (15 atoms, 486 k-points, spin-polarised): 10 min on 4 vCPUs (Intel Xeon).", "UppASD, classical Heisenberg Monte Carlo temperature scan with the model's ground state and spin waves (2 spins and 681 couplings per cell, supercells of some thousands of spins): 3.9 min on 2 vCPUs (AMD EPYC).", "Together these used 50 vCPU-minutes."]}}